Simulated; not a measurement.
{"formula": "BaPdP", "space_group": "P2_13", "property": "optical response and colour of a metal", "method": {"name": "r²SCAN", "program": "dft", "known_error": "In our tests on 21 metals, its reflectance near 633 nm missed the measured one by 4 percentage points in the median, but by 19 to 28 in copper, TiN and AuAl₂, and in an earlier test by 38 in VN."}, "notes": ["The spectrum is that of independent particles, without local fields or spin–orbit coupling. The free electrons' damping isn't calculated, but taken as 0.1 eV. The transitions between bands are smeared by 0.1 eV, and their lifetimes, which would smooth peaks and dips, are left out.", "A reflectance is a flat surface's at normal incidence, and the colour is that of its mirror reflection in daylight. They and ε are means over polarisations. The film is free-standing and has that mean ε, and the sunlight is AM1.5G. The sphere is far smaller than the wavelength, and a value for a range is a mean over photon energy. The dip is the lowest clear local minimum from 390 to 750 nm, and its place is only rough.", "The lowest plasmon is taken as the first energy at which ε₁ rises through zero with an ε₂ under 2, or under 5 if that zero is sharp. The strongest peak of energy loss can lie far higher. Over 8 eV ε₁ often grazes zero, so the plasmon can be many eV wide, and another zero could have counted. Its energy hasn't been tested against measurement."], "values": {"unscreened_plasma_energy_of_free_electrons_eV": 1.58, "lowest_plasmon_eV": 10.28, "interband_onset_eV": null, "reflectance_percent": {"450 nm": 37, "550 nm": 39, "633 nm": 47, "650 nm": 46}, "permittivity_at_633_nm": {"ε1": 7.0, "ε2": 18}, "dip_in_reflectance": {"wavelength_nm": 480, "reflectance_percent": 33}, "interband_ε2": {"0.5 eV": 52, "0.75 eV": 38, "1 eV": 14, "1.25 eV": 5.7, "1.5 eV": 4.8, "2 eV": 17, "3 eV": 10, "5 eV": 5.6}, "colour_CIELAB": {"L*": 70, "a*": 5, "b*": 6, "C*": 8}, "sunlight_absorbed_by_an_opaque_piece_percent": 57, "daylight_through_a_10_nm_film_percent": 36, "absorption_of_a_small_sphere_in_water_um2_per_um3": {"400 to 700 nm": 16, "700 to 1350 nm": 8.2}, "mean_interband_ε2_from_800_to_2500_nm": 21}, "structure": {"cell": {"a": 6.601}, "sites": [["Ba", "4a", 0.1112, 0.1112, 0.1112], ["Pd", "4a", 0.4009, 0.4009, 0.4009], ["P", "4a", 0.8326, 0.8326, 0.8326]], "relaxed_in": "r²SCAN", "starting_structure": "a calculated one from the Open Quantum Materials Database"}, "ground_state": {"method": "r²SCAN", "program": "dft", "energy_above_hull_meV_per_atom": 0, "magnetic_order": "none"}, "notes_on_the_results": {"notes": ["The mean ε₁ first rises through zero at 0.20 eV, but with an ε₂ of 58 that is too damped to count as a plasmon. The lowest zero that is sharp, or has little loss, is the plasmon at 10.28 eV.", "Up to 8 eV, the mean ε₂ of the transitions between bands has local peaks of 54 at 0.6 eV, 18 at 2.0 eV, 12 at 3.2 eV and 5.5 at 6.6 eV. It is already over 1 at 0.3 eV, the lowest energy that is looked at, so no onset is given. A clear window, in which it stays under 1 just above the plasmon, is looked for only where the plasmon lies under 5 eV.", "Between 0.5 and 5 eV, a small sphere of it in water absorbs with its most prominent peak at 1.21 eV, where its cross-section for each volume is 17 μm² per μm³ and ε is −0.93 + 6.6i. By 5 eV that cross-section has risen further, to 56. The sphere's plasmon needs ε₁ near −3.5 and a small ε₂."]}, "run_times": {"this_property": ["r²SCAN single point with independent-particle optics (12 atoms, 250 k-points, 189 bands, k·p interpolation between the k-points): 80 s on 4 vCPUs (AMD EPYC)."]}}